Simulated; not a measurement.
{"formula": "Ca3Rh7Zn2", "space_group": "R-3m", "property": "electric field gradients and quadrupole couplings", "method": {"name": "r²SCAN", "program": "dft", "known_error": "In our tests on 74 crystals, 83 quadrupole couplings of various elements lay typically 10% from the measured ones, and within 25% four times in five, though small ones can be far off."}, "notes": ["The gradients are for atoms at rest. Vzz is the tensor's principal value of largest size. A coupling is the size of eQVzz/h, for the isotope's tabulated quadrupole moment Q (Stone, IAEA, INDC(NDS)-0833, 2021). A site's number counts its element's sites in the structure's order."], "values": {"sites": {"Ca1": {"Vzz_1e21_V_per_m2": 0.58, "asymmetry": 0.0, "isotope": "43Ca", "quadrupole_coupling_size_MHz": 0.575, "highest_NQR_line_MHz": 0.123}, "Ca2": {"Vzz_1e21_V_per_m2": 0.19, "asymmetry": 0.0, "isotope": "43Ca", "quadrupole_coupling_size_MHz": 0.191, "highest_NQR_line_MHz": 0.041}, "Rh1": {"Vzz_1e21_V_per_m2": 0.25, "asymmetry": 0.0}, "Rh2": {"Vzz_1e21_V_per_m2": -2.73, "asymmetry": 0.45}, "Zn": {"Vzz_1e21_V_per_m2": -8.07, "asymmetry": 0.0, "Vzz_axis": "along c", "isotope": "67Zn", "quadrupole_coupling_size_MHz": 23.8, "highest_NQR_line_MHz": 7.14}}}, "structure": {"cell": {"a": 5.346, "c": 24.859}, "sites": [["Ca", "3a", 0, 0, 0], ["Ca", "6c", 0, 0, 0.1401], ["Rh", "3b", 0, 0, 0.5], ["Rh", "18h", 0.1642, 0.8358, 0.2508], ["Zn", "6c", 0, 0, 0.3348]], "relaxed_in": "r²SCAN", "starting_structure": "a calculated one from the Alexandria database"}, "ground_state": {"method": "r²SCAN", "program": "dft", "energy_above_hull_meV_per_atom": 11, "magnetic_order": "none"}, "notes_on_the_results": {"notes": ["At Ca1, Ca2, Rh1 and Rh2, a coarser mesh of k-points may change the gradient by up to a quarter, or by 0.04 × 10²¹ V/m² where it is small."]}, "run_times": {"this_property": ["r²SCAN single point with electric field gradients (12 atoms, 1,323 k-points): 17 s on 16 vCPUs (AMD EPYC).", "r²SCAN single point with electric field gradients (12 atoms, 500 k-points): 25 s on 4 vCPUs (AMD EPYC).", "Together these used 6.2 vCPU-minutes."]}}